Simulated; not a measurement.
{"material": "amorphous SiO₂/largely crystalline HfO₂ with an oxide layer of 50% In and 50% Nb", "family": "dipole layers between amorphous silica and largely crystalline hafnia", "design": {"dopant": "Nb", "codopant": "In", "share": 50}, "added_cations_1e14_per_cm2": {"In": 3.63, "Nb": 3.63}, "method": "Learned potentials made this structure. NEP89 quenched the two films, and PET-MAD relaxed them, and then, with every mass set to 25 u, melted the middle of the stack at 5000 K, held it at 3200 K for 4.5 ps, cooled it to 1400 K in 9 ps and then to 100 K, and relaxed it. r²SCAN at 500 eV (PAW, Γ point, dipole correction) then relaxed it for up to 12 steps, towards 0.12 eV/Å. Atoms tagged 0 stayed where the potentials put them, and those tagged 2 moved as one body. The undoped stacks' and crystalline oxides' values were calculated beforehand in the DFT code, with the same PAW files. A threshold shift is the vacuum step of a blank, which is the same stack with a layer of HfO₂, less this stack's.", "check_against_measurements": "This method missed its check: for six elements, differences between mean shifts were 0.32 V off, where 0.25 was allowed and predicting no change gives 0.44. That supports a large change's direction, and not its size. The other quantities are unchecked. No measured shift was compared for In. No measured shift was compared for Nb.", "limits": "There is no silicon channel, gate metal or fixed charge, and the layer was put at the interface by hand. The potentials have no explicit long-range electrostatics. PET-MAD's energies favour large dipoles more than r²SCAN's do, so it probably exaggerates differences between layers. The slab's free faces can set its gap. The melt's height is fixed by an assumed volume for each oxide, which the added thickness mostly repeats.", "note": "This is one small glass. Its step scatters from glass to glass by 0.6 to 1.2 V, depending on the layer, so only the mean of many is a prediction. A state's shares are as the DFT code divides it among the atoms, and another division would give other shares.", "zero_of_the_shifts": "The blank only adds HfO₂ to HfO₂, which should shift nothing, yet its vacuum step lies 0.26 ± 0.05 V from that of the stack with no layer, for an unknown cause. So the zero of these shifts is unsure by about that much, and those from the blank were mostly more negative than the measured ones. This layer's mean shift is negative from the blank and positive from the stack with no layer, so the calculation doesn't show which way it moves a threshold.", "threshold_shift_of_all_cells_V": {"mean": -0.036, "standard_error": 0.068, "cells": 126, "mean_from_the_stack_with_no_layer": 0.229}, "r2SCAN": {"vacuum_step_hafnia_less_silica_eV": -1.571, "slab_gap_eV": 3.135, "highest_filled_state_shares": {"O": 0.95, "Si": 0.01, "Hf": 0.01, "Nb": 0.0, "In": 0.04}, "lowest_empty_state_shares": {"O": 0.42, "Si": 0.01, "Hf": 0.04, "Nb": 0.34, "In": 0.2}, "threshold_shift_V": 0.4, "largest_force_left_eV_per_angstrom": 0.347, "dopants": {"In": {"effective_coordination_number": 4.04, "oxygen_bond_angstrom": 2.099, "share_of_its_oxygens_on_Si": 0.47, "share_of_its_oxygens_on_Hf": 0.24}, "Nb": {"effective_coordination_number": 4.95, "oxygen_bond_angstrom": 1.939, "share_of_its_oxygens_on_Si": 0.2, "share_of_its_oxygens_on_Hf": 0.65}}, "Si_O_Si_bridges": 43, "oxygens_on_one_Si": 10, "O_O_bonds": 0}, "structure_from_the_learned_potentials": {"cell_angstrom": [10.5, 10.5, 29.0], "elements": "O O O O O Si Si O O O O O O O Si O O Si O O O Si Si Si Si O O Si O O O Si O Si O O O O O O O Si O O O Si O Si O O Si Si O O Si O Si O O Si Si O O O Si O Si O O Si O Si Hf Hf Hf Hf Hf O O O O Hf O O Hf O Hf Hf Hf O O O O Hf O Hf O O O O O O O O O O O O O O O Hf Hf O Hf O Hf O O O Hf O Hf O O O O Hf O Hf O Hf Hf Hf O O O O O O O O O Hf O O Nb O In O Nb O O O O O O O O Nb In In O O In O Nb O", "tags": "111011110011111000011110100010110000011011011000010000010010110001100001212121212122212122111222111222212211211212212212111122111111212212212211111111111111111111111111", "positions_angstrom": [[6.436, 4.774, 18.114], [2.295, 7.575, 10.203], [2.487, 4.6, 9.777], [6.349, 4.383, 5.575], [7.054, 8.88, 9.24], [4.778, 8.019, 13.166], [2.862, 3.068, 10.29], [4.956, 7.67, 11.5], [3.03, 7.819, 5.928], [0.044, 4.913, 8.306], [10.406, 0.274, 9.805], [7.886, 4.466, 11.34], [8.143, 9.536, 11.83], [5.466, 5.195, 11.125], [3.625, 0.144, 14.309], [4.617, 9.996, 6.096], [5.6, 1.878, 5.582], [1.66, 4.864, 8.362], [2.139, 3.711, 7.33], [3.778, 6.796, 13.542], [7.521, 7.164, 11.17], [6.429, 3.868, 11.062], [2.454, 8.881, 9.284], [7.954, 4.515, 5.84], [6.036, 6.685, 10.718], [3.749, 8.804, 8.277], [10.024, 2.492, 7.261], [2.183, 3.877, 5.709], [6.518, 3.038, 9.681], [4.959, 3.397, 7.655], [2.403, 10.206, 10.259], [9.181, 3.481, 11.226], [3.728, 3.622, 5.279], [8.817, 10.15, 5.976], [9.662, 0.844, 5.244], [1.021, 2.878, 5.114], [1.15, 9.013, 8.274], [5.866, 2.829, 12.162], [6.098, 6.556, 9.1], [2.187, 6.271, 7.767], [0.014, 4.111, 11.778], [4.464, 2.89, 12.979], [5.723, 0.973, 8.054], [9.487, 8.416, 9.72], [3.876, 9.361, 13.348], [6.803, 7.678, 8.127], [1.872, 5.429, 5.3], [10.202, 9.527, 8.758], [5.679, 7.827, 6.958], [4.001, 1.431, 13.424], [5.149, 3.364, 6.027], [10.038, 2.383, 5.633], [9.385, 9.998, 7.477], [8.171, 4.303, 7.455], [5.798, 0.552, 6.472], [4.098, 2.234, 9.737], [9.48, 3.697, 8.203], [8.848, 3.365, 5.094], [8.709, 2.283, 12.278], [4.233, 8.568, 6.762], [8.084, 8.599, 10.532], [9.242, 3.069, 9.66], [7.244, 10.468, 6.092], [8.555, 5.945, 5.323], [9.135, 7.288, 6.042], [3.226, 3.263, 11.879], [5.375, 2.357, 8.784], [8.223, 7.359, 7.401], [0.26, 7.228, 6.22], [1.817, 6.752, 6.256], [8.934, 8.699, 5.241], [1.204, 0.782, 10.642], [0.962, 1.271, 23.47], [6.074, 0.989, 16.375], [3.557, 3.022, 22.385], [5.046, 8.168, 19.718], [8.805, 6.522, 22.362], [7.423, 6.423, 16.479], [2.44, 4.77, 22.09], [7.579, 4.21, 14.414], [7.685, 4.772, 22.077], [2.565, 3.149, 18.494], [4.928, 3.026, 23.859], [7.37, 10.016, 23.895], [6.222, 1.27, 23.481], [9.004, 9.966, 20.155], [3.558, 6.523, 22.382], [7.791, 3.034, 18.551], [8.803, 10.021, 22.361], [2.114, 3.019, 23.906], [9.07, 3.038, 20.253], [1.017, 10.065, 19.715], [4.28, 10.028, 20.152], [6.222, 4.771, 23.479], [10.172, 3.021, 23.837], [0.966, 4.769, 23.472], [4.465, 5.572, 15.949], [1.97, 3.564, 14.992], [1.563, 2.229, 9.936], [4.967, 1.278, 21.9], [4.967, 8.272, 21.898], [7.371, 6.522, 23.893], [2.112, 6.522, 23.899], [4.143, 1.906, 17.969], [7.686, 8.271, 22.074], [10.214, 1.275, 21.88], [8.957, 4.73, 18.324], [1.086, 2.916, 19.874], [10.215, 8.275, 21.882], [6.755, 8.554, 18.72], [6.96, 2.857, 16.595], [6.224, 8.269, 23.477], [7.733, 6.557, 18.476], [7.37, 3.023, 23.895], [0.966, 8.272, 23.47], [1.77, 6.441, 15.753], [3.555, 10.025, 22.382], [4.926, 10.025, 23.854], [6.829, 1.323, 14.42], [2.111, 10.022, 23.903], [6.327, 4.889, 16.005], [9.113, 6.541, 20.164], [8.152, 9.934, 18.144], [2.062, 0.35, 14.814], [10.173, 6.523, 23.836], [4.926, 6.523, 23.858], [3.741, 3.022, 20.25], [0.036, 8.306, 19.73], [3.759, 6.483, 20.297], [5.183, 4.768, 19.784], [1.07, 1.178, 12.197], [10.397, 4.764, 19.761], [8.803, 3.022, 22.362], [5.002, 1.378, 19.7], [2.439, 1.274, 22.087], [10.214, 4.77, 21.884], [9.844, 2.058, 14.939], [2.441, 8.275, 22.089], [4.965, 4.776, 21.899], [1.325, 1.844, 17.45], [10.17, 10.027, 23.836], [7.686, 1.271, 22.084], [1.187, 6.549, 20.131], [10.442, 1.208, 19.789], [4.505, 0.087, 15.639], [6.552, 0.831, 18.462], [2.501, 6.484, 18.66], [7.473, 10.12, 16.305], [8.067, 8.617, 13.694], [1.995, 5.203, 13.067], [8.145, 2.512, 14.073], [6.321, 3.016, 19.943], [1.309, 4.863, 18.231], [6.294, 6.454, 19.968], [10.438, 10.067, 16.524], [4.571, 3.974, 14.12], [9.22, 8.123, 18.039], [1.225, 7.809, 18.021], [9.769, 8.005, 14.453], [0.706, 1.066, 15.909], [1.246, 3.113, 13.063], [0.175, 7.868, 16.217], [3.723, 4.85, 18.372], [6.165, 8.035, 13.924], [2.765, 6.383, 11.667], [3.879, 7.717, 18.181], [2.908, 5.299, 14.85], [9.105, 1.375, 18.237]]}, "structure_after_r2SCAN": {"cell_angstrom": [10.5, 10.5, 29.0], "elements": "O O O O O Si Si O O O O O O O Si O O Si O O O Si Si Si Si O O Si O O O Si O Si O O O O O O O Si O O O Si O Si O O Si Si O O Si O Si O O Si Si O O O Si O Si O O Si O Si Hf Hf Hf Hf Hf O O O O Hf O O Hf O Hf Hf Hf O O O O Hf O Hf O O O O O O O O O O O O O O O Hf Hf O Hf O Hf O O O Hf O Hf O O O O Hf O Hf O Hf Hf Hf O O O O O O O O O Hf O O Nb O In O Nb O O O O O O O O Nb In In O O In O Nb O", "tags": "111011110011111000011110100010110000011011011000010000010010110001100001212121212122212122111222111222212211211212212212111122111111212212212211111111111111111111111111", "positions_angstrom": [[6.625, 4.281, 17.499], [2.22, 7.52, 10.198], [2.428, 4.58, 9.824], [6.349, 4.383, 5.575], [7.044, 8.826, 9.276], [4.724, 7.726, 12.859], [2.864, 3.041, 10.334], [5.02, 7.576, 11.239], [3.03, 7.819, 5.928], [0.044, 4.913, 8.306], [10.42, 0.265, 9.796], [7.947, 4.289, 11.35], [8.108, 9.35, 11.898], [5.556, 5.059, 11.044], [3.505, -0.235, 13.987], [4.617, 9.996, 6.096], [5.6, 1.878, 5.582], [1.66, 4.864, 8.362], [2.139, 3.711, 7.33], [3.8, 6.383, 13.109], [7.587, 6.982, 11.04], [6.488, 3.736, 11.006], [2.446, 8.827, 9.28], [7.954, 4.515, 5.84], [6.09, 6.536, 10.586], [3.749, 8.804, 8.277], [10.024, 2.492, 7.261], [2.183, 3.877, 5.709], [6.618, 2.969, 9.592], [4.959, 3.397, 7.655], [2.425, 10.142, 10.257], [9.228, 3.306, 11.198], [3.728, 3.622, 5.279], [8.817, 10.15, 5.976], [9.662, 0.844, 5.244], [1.021, 2.878, 5.114], [1.15, 9.013, 8.274], [5.839, 2.62, 11.985], [6.152, 6.441, 8.975], [2.187, 6.271, 7.767], [0.072, 3.898, 11.775], [4.49, 2.552, 12.857], [5.723, 0.973, 8.054], [9.498, 8.411, 9.722], [3.65, 8.954, 13.058], [6.803, 7.678, 8.127], [1.872, 5.429, 5.3], [10.202, 9.527, 8.758], [5.679, 7.827, 6.958], [3.923, 1.078, 13.131], [5.149, 3.364, 6.027], [10.038, 2.383, 5.633], [9.385, 9.998, 7.477], [8.171, 4.303, 7.455], [5.798, 0.552, 6.472], [4.137, 2.294, 9.758], [9.48, 3.697, 8.203], [8.848, 3.365, 5.094], [8.771, 2.018, 12.128], [4.233, 8.568, 6.762], [8.093, 8.487, 10.554], [9.302, 3.003, 9.622], [7.244, 10.468, 6.092], [8.555, 5.945, 5.323], [9.135, 7.288, 6.042], [3.223, 3.212, 11.933], [5.394, 2.357, 8.771], [8.223, 7.359, 7.401], [0.26, 7.228, 6.22], [1.817, 6.752, 6.256], [8.934, 8.699, 5.241], [1.23, 0.706, 10.634], [1.151, 0.799, 22.815], [6.051, 0.582, 15.881], [3.746, 2.549, 21.73], [5.225, 7.712, 19.073], [8.994, 6.049, 21.707], [7.622, 6.047, 15.91], [2.629, 4.298, 21.435], [7.669, 3.875, 13.937], [7.874, 4.3, 21.422], [2.741, 2.708, 17.8], [5.117, 2.553, 23.204], [7.559, 9.543, 23.24], [6.411, 0.797, 22.826], [9.181, 9.548, 19.44], [3.747, 6.051, 21.728], [8.001, 2.581, 17.94], [8.992, 9.549, 21.706], [2.303, 2.547, 23.252], [9.276, 2.522, 19.592], [1.221, 9.606, 19.253], [4.49, 9.582, 19.499], [6.411, 4.299, 22.824], [10.361, 2.549, 23.182], [1.155, 4.296, 22.817], [4.795, 5.609, 15.37], [2.248, 3.246, 14.968], [1.606, 2.162, 9.96], [5.156, 0.805, 21.245], [5.156, 7.799, 21.244], [7.56, 6.049, 23.238], [2.302, 6.049, 23.244], [4.491, 1.503, 17.273], [7.875, 7.798, 21.42], [10.403, 0.802, 21.226], [9.15, 4.274, 17.709], [1.313, 2.505, 19.293], [10.404, 7.803, 21.227], [6.94, 8.107, 18.09], [7.275, 2.348, 15.969], [6.413, 7.796, 22.822], [7.919, 6.106, 17.912], [7.559, 2.55, 23.24], [1.155, 7.8, 22.815], [2.161, 6.007, 15.796], [3.744, 9.552, 21.727], [5.115, 9.552, 23.199], [6.69, 0.966, 13.946], [2.3, 9.55, 23.248], [6.451, 4.569, 15.466], [9.283, 6.063, 19.568], [8.366, 9.46, 17.462], [1.966, -0.024, 14.577], [10.362, 6.05, 23.182], [5.115, 6.051, 23.204], [3.926, 2.559, 19.551], [0.221, 7.884, 19.136], [3.921, 5.989, 19.611], [5.31, 4.312, 19.114], [1.094, 1.028, 12.196], [10.608, 4.311, 19.132], [8.992, 2.55, 21.707], [5.231, 0.935, 19.075], [2.628, 0.801, 21.432], [10.404, 4.297, 21.229], [9.971, 1.798, 14.663], [2.63, 7.803, 21.434], [5.154, 4.304, 21.244], [1.517, 1.107, 17.184], [10.359, 9.555, 23.181], [7.875, 0.798, 21.429], [1.356, 6.111, 19.417], [10.708, 0.782, 19.127], [4.474, -0.358, 15.245], [6.817, 0.377, 17.877], [2.647, 6.098, 17.901], [7.493, 9.63, 15.632], [7.958, 8.399, 13.767], [1.754, 5.094, 13.201], [8.112, 2.12, 13.896], [6.515, 2.57, 19.327], [1.477, 4.357, 17.634], [6.445, 5.986, 19.334], [10.244, 9.499, 16.046], [4.734, 3.488, 14.14], [9.377, 7.596, 17.476], [1.406, 7.571, 17.449], [9.766, 7.523, 14.039], [0.565, 0.57, 15.682], [1.162, 2.88, 13.181], [0.28, 7.321, 15.711], [3.915, 4.397, 17.611], [6.042, 7.786, 13.715], [2.306, 6.172, 11.604], [4.044, 7.322, 17.545], [3.18, 4.972, 14.603], [9.389, 0.964, 17.469]]}, "run_times": ["melt and quench of 2 cells with the learned potential PET-MAD, 64 runs (168 atoms): 4,223 to 6,777 s each on 4 vCPUs (AMD EPYC).", "r²SCAN relaxation, 127 runs (168 atoms): 143 to 1,041 s each on 16 vCPUs (AMD EPYC, Intel Xeon).", "HSE06 single point, 4 runs (168 atoms): 606 to 761 s each on 16 vCPUs (AMD EPYC, Intel Xeon)."]}